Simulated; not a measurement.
{"property": "energy of a planar fault", "host": "C", "host_structure": "diamond-cubic", "fault": "coherent twin boundary on (1 1 1)", "condition": "+3% of normal strain", "series": ["The coherent twin boundary on (1 1 1) in diamond-cubic C, by normal strain"], "definition": "The energy is the excess over the perfect crystal, for each unit of the fault's area. The strain lies along the normal, with the plane's lattice held. Every functional's energy is at r²SCAN's constant normal stress, and counts the work done against that, which is most of the strain's effect, so their agreement on it says little.", "method": "r²SCAN, with plane waves and PAW, in a periodic cell of 68 atoms with no vacuum, and two boundaries in its 72 Å. The stacking defines the structure, so none was searched for. The atoms and the cell relaxed along the normal, keeping the threefold symmetry. The plane waves faded out smoothly about a cutoff of 390 eV, with Gaussian smearing of 0.01 eV, and energies are taken to zero width. It was relaxed on 11×11×1 k-points, and its energy is on 18×18×1. The DFT code's search for lower electronic states ran on each final structure, and included magnetic ones. HSE06, PBEsol and LDA repeated it as single points on r²SCAN's structures, at 390, 390 and 390 eV. The structures were scaled by 0.998 for PBEsol and 0.992 for LDA, which brings the pure host to that functional's own volume. HSE06 took the coarser mesh, and its energies add r²SCAN's change from that to the finer one. TASK gave band edges alone. There is no spin–orbit coupling, and no vibration or temperature. Neighbours are listed out to 1.88 Å, or to 1.22 times the nearest one's distance if that is more.", "known_errors": "Against measured intrinsic, I2 and single Shockley faults in 20 semiconductors, the median error was 10% (6 mJ/m²) in r²SCAN, 11% in HSE06, 18% in PBEsol and 29% in LDA. r²SCAN missed by a factor of 1.7 to 4.6 in ZnO, where it was low, and in GaN, InN, BeO, ZnS and ZnSe, where it was high. Other stackings' energies weren't checked. Cells half as long again moved 14 faults' energies by 1.2 mJ/m² (0.5%) on average, and at most by 9 (2.5%). The effect of strain or of carriers hasn't been checked against measurements.", "fault_energy_mJ_per_m2": {"r2SCAN": 34.1, "HSE06": 47.6, "PBEsol": 12.3, "LDA": 19.5}, "agreement": "The methods agree on the sign. They span 35.3, or 124% of their mean size.", "band_edges": {"about": "These are one-electron levels of the repeated cell, with no exciton. Each shift is from the perfect crystal's edge, aligned by the atoms' potentials midway between faults, and a narrowing over the gap means that the bands overlap. r²SCAN looked for the edges at the crystal's valleys and along lines of the plane's zone, and the other functionals took its best k-points, which are in the cell's first two reciprocal vectors. A share is a level's within 4 Å of a fault's middle, where 24% of the atoms lie. A level that the fault binds weakly or repels depends on the faults' spacing. A shift away from the gap comes from the repetition, and a lone fault has none. Against 12 measured falls of an exciton's energy at stacking faults, HSE06's narrowing had a median error of 23% (0.03 eV). It was within 15% for six of seven faults in 4H-SiC and 78% too large for the (4,1) fault, and 31 to 52% too small in GaN, ZnO and GaAs. Other boundaries' levels weren't checked. Cells half as long again moved five narrowings by 0.02 eV (14%) on average, and more than doubled 3C-SiC's, which is polar.", "HSE06": {"perfect_gap_eV": 5.176, "narrowing_eV": -0.061, "last_filled_level": {"shift_eV": -0.005, "share_near_a_fault": 0.23, "k_in_the_plane": [0.0, 0.0]}, "first_empty_level": {"shift_eV": 0.057, "share_near_a_fault": 0.08, "k_in_the_plane": [0.365, 0.0]}}, "r2SCAN": {"perfect_gap_eV": 4.255, "narrowing_eV": -0.039, "last_filled_level": {"shift_eV": 0.016, "share_near_a_fault": 0.34, "k_in_the_plane": [0.0, 0.0]}, "first_empty_level": {"shift_eV": 0.055, "share_near_a_fault": 0.08, "k_in_the_plane": [0.365, 0.0]}}, "TASK": {"perfect_gap_eV": 4.231, "narrowing_eV": -0.04, "last_filled_level": {"shift_eV": 0.018, "share_near_a_fault": 0.34, "k_in_the_plane": [0.0, 0.0]}, "first_empty_level": {"shift_eV": 0.058, "share_near_a_fault": 0.08, "k_in_the_plane": [0.365, 0.0]}}, "agreement_on_the_narrowing": "The methods agree on the sign. They span 0.022, or 47% of their mean size."}, "at_the_fault_r2SCAN": {"energy_for_each_cell_of_the_plane_meV": 11.7, "area_of_that_cell_ang2": 5.49, "on_the_coarser_mesh_mJ_per_m2": 34.1, "expansion_along_the_normal_ang": 0.025, "layers_by_cubic_or_hexagonal_stacking": "cccccccchcccccccccccccccchcccccccc", "nearest_inequivalent_atoms": [{"element": "C", "height_ang": -5.04, "stacking": "cubic", "neighbours_ang": "3 C at 1.546, 1 C at 1.588", "bader_charge_e": 0.0}, {"element": "C", "height_ang": -3.45, "stacking": "cubic", "neighbours_ang": "3 C at 1.546, 1 C at 1.588", "bader_charge_e": 0.0}, {"element": "C", "height_ang": -2.92, "stacking": "cubic", "neighbours_ang": "3 C at 1.546, 1 C at 1.587", "bader_charge_e": 0.0}, {"element": "C", "height_ang": -1.34, "stacking": "cubic", "neighbours_ang": "3 C at 1.547, 1 C at 1.587", "bader_charge_e": 0.0}, {"element": "C", "height_ang": -0.81, "stacking": "hexagonal", "neighbours_ang": "3 C at 1.547, 1 C at 1.613", "bader_charge_e": -0.01}]}, "perfect_crystal_r2SCAN": {"space_group": "Fd-3m (227)", "unstrained_cell_to_which_the_indices_refer": {"a_ang": 3.56, "b_ang": 3.56, "c_ang": 3.56, "alpha": 90.0, "beta": 90.0, "gamma": 90.0}, "bulk_modulus_at_fixed_shape_and_sites_GPa": 452, "unstrained_gap_eV": 4.36, "stress_xx_yy_zz_GPa_tension_positive": [1.5, 1.5, 33.3], "atoms": [{"element": "C", "neighbours_ang": "3 C at 1.546, 1 C at 1.589", "bader_charge_e": 0.0}]}, "structure_r2SCAN": {"space_group": "P6_3/mmc (194)", "cell_ang": [[2.517, 0.0, 0.0], [1.259, 2.18, 0.0], [0.0, 0.0, 72.024]], "atoms_ang": ["C 0.000 0.000 -0.025", "C 0.000 0.000 1.564", "C 2.517 1.453 2.092", "C 2.517 1.453 3.681", "C 1.259 0.727 4.209", "C 1.259 0.727 5.798", "C 0.000 0.000 6.326", "C 0.000 0.000 7.915", "C 2.517 1.453 8.443", "C 2.517 1.453 10.032", "C 1.259 0.727 10.560", "C 1.259 0.727 12.148", "C 0.000 0.000 12.677", "C 0.000 0.000 14.265", "C 2.517 1.453 14.794", "C 2.517 1.453 16.381", "C 1.259 0.727 16.911", "C 1.259 0.727 18.524", "C 2.517 1.453 19.054", "C 2.517 1.453 20.641", "C 0.000 0.000 21.169", "C 0.000 0.000 22.758", "C 1.259 0.727 23.286", "C 1.259 0.727 24.875", "C 2.517 1.453 25.403", "C 2.517 1.453 26.991", "C 0.000 0.000 27.520", "C 0.000 0.000 29.108", "C 1.259 0.727 29.637", "C 1.259 0.727 31.225", "C 2.517 1.453 31.754", "C 2.517 1.453 33.342", "C 0.000 0.000 33.871", "C 0.000 0.000 35.459", "C 1.259 0.727 35.988", "C 1.259 0.727 37.576", "C 2.517 1.453 38.104", "C 2.517 1.453 39.693", "C 0.000 0.000 40.221", "C 0.000 0.000 41.810", "C 1.259 0.727 42.338", "C 1.259 0.727 43.927", "C 2.517 1.453 44.455", "C 2.517 1.453 46.044", "C 0.000 0.000 46.572", "C 0.000 0.000 48.161", "C 1.259 0.727 48.689", "C 1.259 0.727 50.277", "C 2.517 1.453 50.806", "C 2.517 1.453 52.393", "C 0.000 0.000 52.923", "C 0.000 0.000 54.536", "C 2.517 1.453 55.066", "C 2.517 1.453 56.653", "C 1.259 0.727 57.181", "C 1.259 0.727 58.770", "C 0.000 0.000 59.298", "C 0.000 0.000 60.887", "C 2.517 1.453 61.415", "C 2.517 1.453 63.004", "C 1.259 0.727 63.532", "C 1.259 0.727 65.121", "C 0.000 0.000 65.649", "C 0.000 0.000 67.237", "C 2.517 1.453 67.766", "C 2.517 1.453 69.354", "C 1.259 0.727 69.883", "C 1.259 0.727 71.471"]}, "run_times": ["r²SCAN relaxation of the perfect crystal, in the DFT code (2 atoms): 6 s on 8 vCPUs (AMD EPYC).", "r²SCAN relaxation of a fault, with single points of it and of the perfect crystal, in the DFT code (68 atoms): 171 s on 16 vCPUs (AMD EPYC).", "HSE06 single points on r²SCAN's structures, in the DFT code (68 atoms): 554 s on 16 vCPUs (AMD EPYC).", "PBEsol search for the perfect crystal's volume, in the DFT code (2 atoms): 3 s on 8 vCPUs (AMD EPYC).", "PBEsol single points on r²SCAN's structures, in the DFT code (68 atoms): 84 s on 16 vCPUs (AMD EPYC).", "LDA search for the perfect crystal's volume, in the DFT code (2 atoms): 3 s on 8 vCPUs (AMD EPYC).", "LDA single points on r²SCAN's structures, in the DFT code (68 atoms): 86 s on 16 vCPUs (AMD EPYC).", "TASK single points on r²SCAN's structures, in the DFT code (68 atoms): 161 s on 16 vCPUs (AMD EPYC)."]}